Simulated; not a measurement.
{"material": "amorphous Zr₆₀Ta₄₀ oxide", "family": "amorphous high-κ oxides", "design": {"base": "Zr", "second": "Ta", "second_percent": 40, "third": null, "third_percent": 0, "fourth": null, "fourth_percent": 0, "nitrogen": 0}, "nominal_atomic_percent": {"O": 68.75, "Ta": 12.5, "Zr": 18.75}, "method": "One cell of this glass, which learned potentials quenched from the melt and DFT then relaxed. One cell's values scatter about the glass's. Springs kept the hot anions from pairing. So fast a quench leaves more disorder than a real glass has, and the composition may really crystallise or unmix. VASP then calculated the cells in r²SCAN+rVV10 at one k-point, without spin. A cell counts as relaxed if no force is over 0.15 eV/Å. A learned potential proposes how the ions follow a strain or a field, and directions in which it slides are pinned. That can leave one cell's modulus a fifth too high. The moduli are Voigt's averages, an upper bound. Neighbours are counted within 1.32 times the cation's usual distance to its three nearest anions, and their means are over the cations. The mean bond length averages each kind of bond's median. The formation energy is from the elements' crystals and molecules, whose runs had their own cutoff and k-meshes, with no correction. The electrons' responses are plain r²SCAN's. The spectrum is of independent electrons on a finer mesh, with the empty bands raised by HSE06's shift. Tauc's line is fitted where α is 30,000 to 200,000 per cm, and no gap is given where it ends well below the cells' lowest transitions. The index is at 633 nm, from ε∞ in a finite field, with that spectrum's dispersion.", "check_against_measurements": {"summary": "Against measurements on dense films and bulk glasses of oxides and oxynitrides, this method's mean error, and its root-mean-square error in a change, were: density 1% low and 5% (45 cases); Young's modulus 18% low and 21% (29 cases); index 1% high and 3% (34 cases); dielectric constant κ 3% low and 37% (76 cases); Tauc gap 13% low and 23% (31 cases, and 1 with no value). Over amorphous materials of all sorts, they were 1% high and 2% for 50 bond lengths, and 1% high and 13% for 53 coordination numbers. No formation energy or thermal conductivity was compared.", "properties": {"density": {"bar": "met", "least_change_taken_as_resolved": "12%"}, "Young's modulus": {"bar": "missed, with an error in a change of 21% (23% among films), against a bar of 11% and 64% for predicting no change", "least_change_taken_as_resolved": "26%"}, "refractive index": {"bar": "missed, with an error in a change of 4.1% among films, against a bar of 3.5% and 19% for predicting no change", "least_change_taken_as_resolved": "7%"}, "dielectric constant κ": {"bar": "missed, with an error in a change of 37% (45% among films), against a bar of 15% and 90% for predicting no change", "least_change_taken_as_resolved": "57%"}, "Tauc gap": {"bar": "missed, with an error in a change of 23%, against a bar of 9% and 39% for predicting no change", "least_change_taken_as_resolved": "26%"}, "mean bond length": {"bar": "missed, with an error in a change of 2.7% among films, against a bar of 2% and 22% for predicting no change", "least_change_taken_as_resolved": "4%"}, "mean coordination number": {"bar": "missed, with an error in a change of 13% (15% among films), against a bar of 10% and 69% for predicting no change", "least_change_taken_as_resolved": "17%"}}}, "known_limit": "In the comparison with measurements, five of nine films with much La or Zr had a calculated κ of 1.6 to 1.8 times the measured one, though two of LaLuO₃ had a third too little. So a rise in κ that comes from adding either may not be real.", "atoms_in_the_cell": {"O": 66, "Ta": 12, "Zr": 18}, "density_g_per_cm3": 6.644, "youngs_modulus_gpa": 106.118, "mean_coordination": 6.267, "mean_bond_length_angstrom": 2.087, "formation_energy_ev_per_atom": -3.393, "static_dielectric_constant": 21.774, "refractive_index": 2.174, "tauc_gap_ev": 4.906, "bulk_modulus_gpa": 84.863, "shear_modulus_gpa": 41.08, "electronic_dielectric_constant": 4.55, "hse06_gap_between_levels_at_gamma_ev": 4.633, "failures": [], "structure_from_the_learned_potential": {"cubic_cell_side_angstrom": 10.751, "positions_angstrom": {"O": [[4.373, 7.876, 8.544], [8.191, 1.472, 5.413], [9.69, 4.025, 0.954], [1.281, 5.397, 6.982], [9.456, 9.529, 8.719], [0.371, 2.289, 4.13], [6.599, 6.344, 7.36], [2.311, 0.682, 8.941], [6.713, 3.75, 5.694], [3.608, 9.071, 3.961], [4.274, 2.783, 7.829], [10.463, 0.707, 9.763], [3.021, 10.74, 2.07], [2.141, 6.815, 2.548], [9.59, 8.217, 0.561], [2.4, 4.494, 3.357], [9.011, 9.892, 6.166], [1.786, 2.709, 7.012], [10.304, 7.1, 8.383], [4.924, 0.652, 9.679], [9.439, 4.528, 5.738], [8.486, 2.275, 2.719], [4.045, 4.998, 1.133], [1.413, 8.795, 8.673], [6.287, 1.404, 1.081], [8.388, 6.042, 10.278], [1.211, 3.179, 1.528], [3.51, 10.001, 6.788], [5.102, 4.362, 3.42], [8.442, 10.488, 0.935], [9.152, 10.684, 3.497], [4.242, 4.552, 5.849], [7.602, 5.473, 3.98], [9.981, 1.809, 7.086], [5.847, 1.307, 6.586], [0.789, 2.933, 9.564], [1.099, 9.018, 1.027], [7.186, 8.917, 9.781], [0.731, 5.877, 0.235], [0.836, 10.701, 6.601], [7.424, 0.705, 8.393], [6.539, 10.206, 4.524], [3.779, 2.124, 1.346], [7.083, 7.626, 4.983], [5.905, 2.01, 3.455], [0.298, 0.897, 1.558], [9.632, 7.148, 5.919], [7.186, 3.344, 8.28], [4.63, 7.376, 2.003], [7.108, 4.465, 1.325], [5.809, 3.312, 10.198], [10.033, 8.277, 3.397], [3.539, 5.205, 9.016], [5.92, 6.712, 10.223], [8.685, 2.168, 10.386], [3.881, 9.521, 0.069], [4.664, 6.755, 4.478], [5.678, 9.964, 2.101], [7.509, 7.778, 2.533], [9.413, 4.401, 8.326], [9.949, 5.669, 3.144], [3.285, 1.734, 4.486], [1.158, 10.573, 3.972], [6.396, 9.214, 7.18], [2.713, 7.399, 10.683], [1.414, 8.285, 5.809]], "Ta": [[8.615, 0.058, 9.753], [3.766, 5.746, 3.052], [5.717, 2.066, 8.677], [8.812, 7.1, 4.113], [6.2, 7.836, 8.424], [2.387, 9.731, 5.301], [10.59, 2.332, 0.348], [7.23, 10.675, 6.223], [0.877, 1.586, 8.157], [10.226, 5.605, 7.136], [4.093, 6.221, 10.414], [4.595, 0.379, 0.922]], "Zr": [[10.165, 9.762, 1.972], [0.509, 7.652, 10.237], [3.18, 9.675, 8.786], [2.959, 4.286, 7.308], [7.691, 7.56, 0.496], [7.327, 0.645, 2.785], [8.43, 3.122, 6.714], [2.919, 8.689, 1.787], [1.937, 1.709, 2.95], [6.142, 5.656, 5.454], [0.849, 5.15, 2.038], [5.421, 3.245, 1.645], [5.703, 8.43, 3.594], [7.927, 4.107, 10.11], [8.527, 4.16, 2.7], [10.256, 0.819, 5.071], [4.962, 2.599, 5.126], [10.545, 8.821, 7.125]]}}, "structure_relaxed_by_dft": {"cubic_cell_side_angstrom": 10.677, "positions_angstrom": {"O": [[4.38, 8.034, 8.081], [8.267, 1.621, 5.023], [9.911, 3.876, 1.658], [1.34, 5.257, 6.548], [9.433, 9.288, 8.559], [0.198, 2.522, 3.881], [6.541, 6.242, 7.173], [1.893, 0.527, 9.071], [6.628, 3.639, 5.623], [3.858, 9.269, 4.17], [4.242, 2.418, 7.561], [9.968, 0.789, 9.824], [2.914, 10.547, 2.002], [2.22, 6.754, 2.525], [9.186, 8.565, 0.427], [2.446, 4.346, 3.382], [9.236, 9.736, 5.797], [1.266, 2.548, 6.928], [10.409, 6.852, 8.087], [4.448, 0.91, 9.796], [9.449, 4.105, 5.599], [7.668, 2.815, 2.536], [4.022, 4.852, 1.28], [1.387, 8.58, 8.635], [6.199, 1.466, 1.056], [8.675, 6.312, 10.066], [1.485, 3.189, 1.24], [3.546, 10.302, 6.901], [5.355, 4.586, 3.39], [8.373, 0.05, 1.067], [9.214, 0.198, 3.363], [4.087, 4.203, 5.678], [7.8, 5.335, 3.979], [9.364, 1.351, 7.203], [6.377, 1.337, 6.806], [0.595, 2.921, 9.397], [1.035, 8.786, 0.814], [6.937, 8.694, 9.819], [0.638, 5.979, 0.282], [0.813, 0.031, 6.623], [7.114, 0.723, 9.142], [6.691, 10.143, 4.513], [3.878, 2.138, 1.753], [7.057, 7.496, 4.887], [5.663, 1.84, 3.642], [0.419, 0.978, 1.511], [9.638, 6.987, 5.75], [6.867, 3.459, 8.254], [4.723, 7.339, 2.122], [6.965, 5.127, 1.013], [5.505, 3.499, 10.198], [10.034, 8.316, 3.258], [3.257, 4.787, 8.826], [5.86, 6.4, 9.769], [8.684, 2.93, 10.46], [3.959, 9.411, 0.013], [4.537, 6.727, 4.615], [5.71, 9.966, 2.138], [7.538, 7.748, 2.503], [9.17, 4.414, 8.062], [10.117, 5.686, 3.318], [3.119, 1.422, 4.709], [1.148, 10.669, 3.931], [6.812, 9.224, 7.178], [3.132, 7.03, 10.54], [1.602, 8.501, 5.681]], "Ta": [[8.391, 10.221, 9.869], [3.769, 5.68, 3.16], [5.621, 2.027, 8.797], [8.813, 7.067, 3.928], [6.143, 7.746, 8.214], [2.595, 10.089, 5.283], [10.494, 2.454, 0.375], [7.555, 10.565, 6.089], [0.486, 1.346, 8.2], [10.213, 5.441, 6.822], [4.162, 5.577, 10.222], [4.534, 0.427, 1.033]], "Zr": [[10.147, 9.804, 1.905], [10.664, 7.553, 10.026], [3.078, 9.609, 8.786], [2.733, 3.9, 7.112], [7.345, 7.169, 0.594], [7.269, 0.791, 2.81], [8.158, 2.978, 6.77], [2.889, 8.448, 1.499], [2.034, 1.759, 2.787], [6.145, 5.554, 5.233], [0.946, 5.072, 2.003], [5.744, 3.376, 1.733], [5.652, 8.415, 3.63], [7.742, 4.462, 9.836], [9.109, 3.756, 3.513], [10.305, 0.91, 4.992], [4.945, 2.327, 5.384], [0.03, 8.643, 6.916]]}}, "run_times": ["melt and quench on the learned potential PET-MAD-S 1.6 (with VASP's single points, to correct its pressure), 6 runs (96 to 99 atoms): 2,937 to 3,166 s each on 4 vCPUs (Intel Xeon).", "r²SCAN+rVV10 relaxation in VASP, 6 runs (96 to 99 atoms): 292 to 1,304 s each on 16 vCPUs (AMD EPYC, Intel Xeon).", "r²SCAN response to a field in VASP, 4 runs (96 to 99 atoms): 1,890 to 2,385 s each on 16 vCPUs (AMD EPYC, Intel Xeon).", "r²SCAN+rVV10 force constants in VASP, 4 runs (96 to 99 atoms): 435 to 702 s each on 16 vCPUs (AMD EPYC, Intel Xeon).", "r²SCAN+rVV10 elastic constants in VASP, 6 runs (96 to 99 atoms): 502 to 1,195 s each on 16 vCPUs (AMD EPYC, Intel Xeon).", "HSE06 levels in VASP, 4 runs (96 to 99 atoms): 176 to 360 s each on 16 vCPUs (AMD EPYC, Intel Xeon).", "r²SCAN optical spectrum in VASP, 4 runs (96 to 99 atoms): 463 to 715 s each on 16 vCPUs (AMD EPYC, Intel Xeon)."]}